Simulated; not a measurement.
{"formula": "Rh2Al9", "space_group": "P2_1/c", "property": "Bader charges", "method": {"name": "r²SCAN, with Bader's analysis of the density", "program": "our DFT code", "known_error": "In our tests on over 100 crystals, our DFT code's and VASP's mean charges of an element differed by 0.01 e in the median, and by about 0.3 e at most, in perchlorates, where our DFT code's match a calculation with all the electrons."}, "notes": ["Sites are numbered by element in the order of the structure's list, and are given only where an element's atoms differ by 0.05 e or more.", "A Bader charge is not an oxidation state: in a salt it's usually smaller, and in an alloy it also counts how the atoms share the space.", "Our own script averages the atoms' charges, and gives any maximum of the density on a bond between two like atoms of a non-metal or metalloid to those atoms.", "Electrons between the atoms, as in an electride, count as an atom's unless the density has a maximum there."], "values": {"mean_charges_e": {"Rh": -5.06, "Al": 1.12}, "charges_of_unlike_sites_e": {"Al1": 1.54, "Al2": 1.07, "Al3": 1.1, "Al4": 0.96, "Al5": 1.15}, "mean_basin_volumes_Å3": {"Rh": 37.0, "Al": 11.3}}, "structure": {"cell": {"a": 6.322, "b": 6.422, "c": 8.677, "beta": 95.13}, "sites": [["Rh", "4e", 0.2638, 0.1229, 0.8313], ["Al", "2a", 0, 0, 0], ["Al", "4e", 0.0966, 0.7121, 0.2264], ["Al", "4e", 0.2133, 0.1064, 0.5396], ["Al", "4e", 0.3883, 0.6956, 0.4965], ["Al", "4e", 0.4018, 0.0226, 0.2698]], "relaxed_in": "r²SCAN", "starting_structure": "a measured one from the Crystallography Open Database"}, "ground_state": {"method": "r²SCAN", "program": "our DFT code", "energy_above_hull_meV_per_atom": 0, "magnetic_order": "none"}, "run_times": {"this_property": ["Our DFT code, r²SCAN single point with Bader charges (22 atoms, 280 k-points): 29 s on 16 vCPUs (Intel Xeon)."]}}